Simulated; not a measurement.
{"formula": "Sc3CuSe", "space_group": "Cmcm", "property": "orbital make-up of the electronic states", "method": {"name": "r²SCAN, with Löwdin's projections of the states", "program": "our DFT code", "known_error": "In our tests on 61 crystals, our DFT code and VASP agreed within 0.05 eV on a centre and 1 point on a share nine times in ten, but another choice of orbitals often changes a share by 10 to 60% of itself, and typically moves a centre by 0.1 eV, or by 0.3 for an early metal's d and 0.7 for a metal's p."}, "notes": ["Our DFT code projects the states on free atoms' orbitals, made orthogonal by Löwdin's method, and our own script averages over energy, so counts and shares are approximate.", "A shell's centre is the mean energy of the middle 80% of its filled states, over all its element's atoms, and its marks are the means around their 10% and 90% points. Its count includes its share of the bonds, so a formally empty shell has one too.", "Energies are from the Fermi level, and states are counted down to −12 eV, or −17 for Sc 3d and Se 4p. A shell may have gaps between its marks, so its centre is a mean and needn't be a level. Weight in a distant band can pull a mark far out, and the centre too.", "Densities of states are of both spins, and are converged to about 5%, except beside narrow peaks and in dips. Those at the Fermi level are averaged over about 0.1 eV, so beside a steep edge they take in its tail.", "The rest of the states lies in shells that aren't named, such as most elements' outer s, or in no orbital, as between the atoms. Most metals' empty p shells aren't projected on, so their neighbours' counts and shares take in part of that weight.", "The d shell of Sc is wide enough to take in part of the neighbours' states, so its weight in the filled states and at the Fermi level can be too high.", "These states are calculated without spin–orbit coupling, which would split Se 4p."], "caution": "The crystal's structure or ground state is in some doubt; see the notes after the results.", "values": {"filled_shells": {"Sc 3d": {"electrons_per_atom": 1.9, "centre_eV": -1.67, "lower_mark_eV": -5.1, "upper_mark_eV": -0.2}, "Cu 3d": {"electrons_per_atom": 9.6, "centre_eV": -3.37, "lower_mark_eV": -3.6, "upper_mark_eV": -3.2}, "Se 4p": {"electrons_per_atom": 4.7, "centre_eV": -4.9, "lower_mark_eV": -5.9, "upper_mark_eV": -3.2}}, "states_at_the_fermi_level_per_eV_per_atom": 0.57, "mean_states_per_eV_per_atom_in_ranges_from_the_fermi_level": {"−1.5 to 0 eV": 0.73, "−0.3 to 0 eV": 0.68, "0 to 0.3 eV": 0.61, "0 to 1.5 eV": 0.86}, "shares_at_the_fermi_level_percent": {"Sc 3d": 80, "Cu 3d": 3, "Se 4p": 1, "the rest": 16}, "states_at_the_fermi_level_per_eV_per_atom_of_its_element": {"Sc 3d": 0.77, "Cu 3d": 0.072, "Se 4p": 0.035}}, "structure": {"cell": {"a": 3.624, "b": 11.936, "c": 9.633}, "sites": [["Sc", "4c", 0, 0.085, 0.25], ["Sc", "8f", 0, 0.3481, 0.0783], ["Cu", "4c", 0, 0.748, 0.25], ["Se", "4a", 0, 0, 0]], "relaxed_in": "r²SCAN", "starting_structure": "a calculated one from the Open Quantum Materials Database"}, "ground_state": {"method": "r²SCAN", "program": "our DFT code", "energy_above_hull_meV_per_atom": 87, "magnetic_order": "antiferromagnetic"}, "notes_on_the_results": {"notes": ["Within 1.5 eV of the Fermi level the density of states, per eV and atom and averaged over about 0.1 eV, is highest (1.24) at −0.60 eV. It stays above half of that from −0.97 to −0.38 eV. Within 1.5 eV of the Fermi level it is lowest (0.40) at the lower end of that range.", "The remaining notes are on the crystal's structure and ground state.", "Only some starts reach its moments, and DFT often gives such a metal moments that the real one lacks, so this one's may not be real."]}, "run_times": {"this_property": ["Our DFT code, r²SCAN single point with density of states (10 atoms, 400 k-points, 2,527-point k-mesh for the density of states, spin-polarised): 3.2 min on 16 vCPUs (AMD EPYC)."]}}